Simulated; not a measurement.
{"formula": "C5H6N4OS", "space_group": "C2/c", "property": "relaxed structure and formation energy", "method": {"name": "r²SCAN+rVV10", "program": "dft", "known_error": "On molecular and organic crystals with hydrogen in our tests, none with a Hubbard U, it put 14 formation energies 0.1 eV per atom below their measured enthalpies, and made volumes 5% too small, on average. Its competing phases and elements may have used any of our builds. Put on one zero, their energies agreed within 0.13 meV per atom in nine of ten, but about one magnetic run in fifty ended in another state."}, "notes": ["The hull is built from a list of measured and predicted phases of these elements, in the same method. Most of those were relaxed by a learned potential and then loosely by DFT, which in a few left the potential's cell as it was.", "The formation energy leaves out zero-point energy, which matters with so much hydrogen, and in our tests those of compounds rich in N–H bonds lay 0.06 to 0.19 eV per atom below their measured enthalpies.", "The cohesive energy is relative to free atoms, and not to free molecules.", "An organic compound can lie far above the hull and still keep, since its bonds change only over high barriers.", "The groups are judged by their atoms' distances, and leave out bonds to metals.", "A label such as C1 counts that element's sites, in the structure's order.", "The formation energy is relative to graphite, H₂ molecules, O₂ molecules, N₂ molecules and orthorhombic S₈.", "Our list of phases has no other structure of this formula, so none was compared.", "In a crystal of molecules, the gap in r²SCAN+rVV10 was typically 35 to 45% narrower than by G₀W₀ in our tests."], "structure": {"cell": {"a": 15.091, "b": 7.566, "c": 12.199, "beta": 102.13}, "sites": [["C", "8f", 0.1142, 0.1306, 0.0442], ["C", "8f", 0.1347, 0.1738, 0.8549], ["C", "8f", 0.1806, 0.383, 0.39], ["C", "8f", 0.1953, 0.0347, 0.0571], ["C", "8f", 0.2401, 0.0137, 0.9683], ["H", "8f", 0.0312, 0.2786, 0.9186], ["H", "8f", 0.0439, 0.467, 0.132], ["H", "8f", 0.1014, 0.3996, 0.5803], ["H", "8f", 0.1053, 0.2372, 0.7756], ["H", "8f", 0.1282, 0.3076, 0.3356], ["H", "8f", 0.2377, 0.0567, 0.7283], ["O", "8f", 0.0574, 0.4069, 0.6305], ["N", "8f", 0.0897, 0.2, 0.9379], ["N", "8f", 0.1827, 0.418, 0.4971], ["N", "8f", 0.2097, 0.0822, 0.8648], ["N", "8f", 0.2479, 0.0502, 0.6466], ["S", "8f", 0.051, 0.1601, 0.1408]], "relaxed_in": "r²SCAN+rVV10", "before_relaxation": {"source": "a measured one from the Crystallography Open Database", "space_group": "C2/c", "cell": {"a": 15.294, "b": 7.732, "c": 12.379, "beta": 101.64}, "sites": [["C", "8f", 0.1141, 0.1306, 0.0469], ["C", "8f", 0.1328, 0.1684, 0.858], ["C", "8f", 0.1843, 0.3897, 0.3911], ["C", "8f", 0.1936, 0.0376, 0.0579], ["C", "8f", 0.2373, 0.0162, 0.9699], ["H", "8f", 0.0424, 0.2585, 0.9243], ["H", "8f", 0.0439, 0.4949, 0.1272], ["H", "8f", 0.093, 0.3964, 0.5899], ["H", "8f", 0.1061, 0.2227, 0.7911], ["H", "8f", 0.1389, 0.3229, 0.3446], ["H", "8f", 0.2347, 0.0486, 0.7116], ["O", "8f", 0.0587, 0.4019, 0.6304], ["N", "8f", 0.0889, 0.1951, 0.9408], ["N", "8f", 0.1865, 0.4229, 0.4967], ["N", "8f", 0.2071, 0.081, 0.8666], ["N", "8f", 0.2458, 0.0443, 0.6461], ["S", "8f", 0.0537, 0.1628, 0.144]]}}, "values": {"formation_energy_eV_per_atom": -0.214, "energy_above_hull_meV_per_atom": 126, "cohesive_energy_eV_per_atom": 4.78, "band_gap_eV": 2.59, "gap_is_direct": false, "least_direct_gap_eV": 2.69, "density_g_per_cm3": 1.66, "volume_Å3_per_atom": 10.01, "magnetic_order": "none", "covalent_groups_of_non_metals_per_formula_unit": {"C5H4N4S": 1, "H2O": 1}, "dimensions_of_bonding": 0, "is_polar": false, "nearest_neighbours_Å": {"H–O": 0.98, "H–N": 1.04, "C–H": 1.08, "C–N": 1.31, "C–S": 1.68}, "neighbours": {"C1": "1 N at 1.38 Å, 1 C at 1.40 Å (N–C–C 111°) and 1 S at 1.68 Å", "C2 and C3": "1 H at 1.08 to 1.09 Å and 2 N at 1.31 to 1.35 Å (N–C–N 113 to 125°)", "C4": "1 N at 1.37 Å and 2 C at 1.40 Å", "C5": "2 N at 1.35 and 1.36 Å and 1 C at 1.40 Å", "H1": "1 N at 1.05 Å, facing 1 O at 1.66 Å (N–H···O 171°)", "H2": "1 O at 0.98 Å, facing 1 S at 2.33 Å (O–H···S 166°)", "H3": "1 O at 0.99 Å, facing 1 N at 1.75 Å (O–H···N 172°)", "H4 and H5": "1 C at 1.08 to 1.09 Å", "H6": "1 N at 1.04 Å, facing 1 N at 1.81 Å (N–H···N 174°)", "O": "2 H at 0.98 and 0.99 Å (104° apart)", "N1 and N4": "1 H at 1.04 to 1.05 Å and 2 C at 1.35 to 1.38 Å (C–N–C 106 to 125°)", "N2 and N3": "2 C at 1.31 to 1.36 Å (105 to 114° apart)", "S": "1 C at 1.68 Å"}, "lowest_mixture_of_other_formulas": [{"formula": "NH4CH2O2N", "space_group": "Ibam", "share_of_atoms": 0.324, "formation_energy_eV_per_atom": -0.731, "structure_is_from": "the Materials Project"}, {"formula": "C", "share_of_atoms": 0.224}, {"formula": "C3H6N6", "space_group": "P2_1/c", "share_of_atoms": 0.206, "formation_energy_eV_per_atom": -0.23}, {"formula": "(NH4)2S5", "space_group": "P2_1/c", "share_of_atoms": 0.176, "formation_energy_eV_per_atom": -0.3, "structure_is_from": "the Materials Project"}, {"formula": "N2", "space_group": "P4_2/mnm", "share_of_atoms": 0.071, "formation_energy_eV_per_atom": -0.047, "structure_is_from": "the Materials Project"}], "energy_above_that_mixture_meV_per_atom": 126}, "measured": ["Measured at an unlisted temperature: a = 15.294 Å, b = 7.732 Å, c = 12.379 Å and β = 101.64° (Sletten et al., Acta Crystallographica B, 1969; COD 5000131). The relaxed volume is 5.0% smaller. In the measured cell, the relaxed fractional coordinates put every atom but H within 0.08 Å of its measured place, and every H within 0.24 Å. A measured place of H is often rough, above all where it was found with X-rays, which hardly see H and put it too near the atom that it is bonded to.", "Measured: volume 10.54 Å³/atom (diffraction)."], "notes_on_the_results": {"notes": ["DFT reaches this structure both by itself and after a learned potential has taken the relaxation's first steps. No distortion of lower symmetry was looked for, except any that an order of spins or orbitals brings, so the crystal may be unstable against one.", "Its volume ends 5% smaller than in the measured structure from which it began. The calculation leaves out thermal and zero-point expansion.", "The strongest bonds, judged by their lengths, form separate C₅H₄N₄S and H₂O groups, and the shortest contact between those is H–O at 1.66 Å. Between atoms other than H it is O–N at 2.70 Å.", "No moments survive from a start with parallel spins.", "The band gap is indirect, from Γ to the zone-boundary point k = (1, 0, 0). The least direct gap lies at the zone-boundary point k = (1, 0, 0). Here k is in the reciprocal axes of the conventional cell."]}, "run_times": {"relaxation_and_ground_state": ["The learned potential PET-MAD, first guess at the structure, which DFT may not use (68 atoms): 31 s on 4 vCPUs (Intel Xeon).", "r²SCAN+rVV10 single point, 2 runs (68 atoms, 18 k-points, spin-polarised): 10 to 11 s each on 16 vCPUs (AMD EPYC).", "r²SCAN+rVV10 relaxation, 4 runs (68 atoms): from 13 s (15 k-points, 11 steps) to 75 s (18 k-points, 13 steps) on 16 vCPUs, summing to 2.1 min.", "r²SCAN+rVV10 single point with band energies, 2 runs (68 atoms, 18 k-points): 8 s (bands at 10 k-points) and 14 s (bands at 52 k-points) on 16 vCPUs (AMD EPYC).", "Together these used 48 vCPU-minutes."]}}